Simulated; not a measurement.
{"formula": "Zn2InGaCl6", "space_group": "C2/c", "property": "orbital make-up of the electronic states", "method": {"name": "r²SCAN+rVV10, with Löwdin's projections of the states", "program": "our DFT code", "known_error": "In our tests on 61 crystals, our DFT code and VASP agreed within 0.05 eV on a centre and 1 point on a share nine times in ten, but another choice of orbitals often changes a share by 10 to 60% of itself, and typically moves a centre by 0.1 eV, or by 0.3 for an early metal's d and 0.7 for a metal's p."}, "notes": ["Our DFT code projects the states on free atoms' orbitals, made orthogonal by Löwdin's method, and our own script averages over energy, so counts and shares are approximate.", "A shell's centre is the mean energy of the middle 80% of its filled states, over all its element's atoms, and its marks are the means around their 10% and 90% points. Its count includes its share of the bonds, so a formally empty shell has one too.", "In our tests against measurement (in arXiv:1505.05245 and arXiv:2007.11150), r²SCAN put the d states of Zn and Cd 1.6 to 3.2 eV too high.", "Energies are from the valence-band top, and states are counted down to −17 eV. A shell may have gaps between its marks, so its centre is a mean and needn't be a level. Weight in a distant band can pull a mark far out, and the centre too.", "The shares of the highest filled and the lowest empty state are means over any states that are degenerate with them. Those within 0.3 eV can differ, since a flatter band nearby can outweigh that state.", "The rest of the states lies in shells that aren't named, such as most elements' outer s, or in no orbital, as between the atoms. Most metals' empty p shells aren't projected on, so their neighbours' counts and shares take in part of that weight.", "These states are calculated without spin–orbit coupling, which would split In 5p.", "The remaining notes are on the crystal's structure and ground state.", "The gap of a halide in r²SCAN+rVV10 is typically 25 to 35% too narrow, by our tests."], "caution": "The crystal's structure or ground state is in some doubt; see the notes after the results.", "structure": {"cell": {"a": 14.514, "b": 11.815, "c": 5.777, "beta": 91.27}, "sites": [["Zn", "8f", 0.252, 0.0914, 0.1453], ["In", "4e", 0, 0.3738, 0.25], ["Ga", "4e", 0, 0.8737, 0.25], ["Cl", "8f", 0.1109, 0.3387, 0.7441], ["Cl", "8f", 0.1092, 0.1392, 0.2371], ["Cl", "8f", 0.2595, 0.0983, 0.7461]], "relaxed_in": "r²SCAN+rVV10", "starting_structure": "a calculated one from the Alexandria database"}, "values": {"filled_shells": {"Zn 3d": {"electrons_per_atom": 10.0, "centre_eV": -5.77, "lower_mark_eV": -6.1, "upper_mark_eV": -4.3}, "In 5s": {"electrons_per_atom": 1.9, "centre_eV": -1.57, "lower_mark_eV": -4.1, "upper_mark_eV": -0.1}, "In 5p": {"electrons_per_atom": 0.7, "centre_eV": null, "lower_mark_eV": null, "upper_mark_eV": -1.3}, "Ga 4s": {"electrons_per_atom": 1.9, "centre_eV": -2.67, "lower_mark_eV": -4.7, "upper_mark_eV": -0.6}, "Ga 4p": {"electrons_per_atom": 0.7, "centre_eV": null, "lower_mark_eV": null, "upper_mark_eV": -1.4}, "Cl 3p": {"electrons_per_atom": 5.6, "centre_eV": -2.27, "lower_mark_eV": -4.8, "upper_mark_eV": -1.0}}, "shares_within_0.3_eV_of_the_valence_band_top_percent": {"Cl 3p": 47, "In 5s": 46, "Ga 4s": 2, "In 5p": 1, "Zn 3d": 1, "the rest": 1}, "shares_within_0.3_eV_of_the_conduction_band_bottom_percent": {"Ga 4p": 41, "In 5p": 31, "Cl 3p": 9, "the rest": 19}, "shares_of_the_highest_filled_state_percent": {"In 5s": 50, "Cl 3p": 43, "Ga 4s": 3, "Zn 3d": 1, "In 5p": 1, "the rest": 1}, "shares_of_the_lowest_empty_state_percent": {"Ga 4p": 47, "In 5p": 32, "Cl 3p": 2, "the rest": 20}}, "ground_state": {"method": "r²SCAN+rVV10", "program": "our DFT code", "energy_above_hull_meV_per_atom": 70, "magnetic_order": "none"}, "notes_on_the_results": {"notes": ["Part of In 5p lies far down, among the s bands, which pull its lower mark down to −14.8 eV, and can pull its centre too, which comes out at −4.93 eV, so neither is given as a value.", "Part of Ga 4p lies far down, among the s bands, which pull its lower mark down to −14.7 eV, and can pull its centre too, which comes out at −4.71 eV, so neither is given as a value.", "The remaining notes are on the crystal's structure and ground state.", "The crystal's relaxation moved far from the starting structure."]}, "run_times": {"this_property": ["Our DFT code, r²SCAN+rVV10 single point with density of states (20 atoms, 45 k-points, 360-point k-mesh for the density of states): 97 s on 16 vCPUs (Intel Xeon)."]}}